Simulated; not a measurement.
{"formula": "Sc6Fe2In", "space_group": "Immm", "property": "Bader charges", "method": {"name": "r²SCAN, with Bader's analysis of the density", "program": "our DFT code", "known_error": "In our tests on over 100 crystals, our DFT code's and VASP's mean charges of an element differed by 0.01 e in the median, and by about 0.3 e at most, in perchlorates, where our DFT code's match a calculation with all the electrons."}, "notes": ["Sites are numbered by element in the order of the structure's list, and are given only where an element's atoms differ by 0.05 e or more.", "A Bader charge is not an oxidation state: in a salt it's usually smaller, and in an alloy it also counts how the atoms share the space.", "Our own script averages the atoms' charges, and gives any maximum of the density on a bond between two like atoms of a non-metal or metalloid to those atoms.", "Electrons between the atoms, as in an electride, count as an atom's unless the density has a maximum there.", "The remaining notes are on the crystal's structure and ground state.", "r²SCAN puts the magnetic metals Cr, Fe and Co too low in energy beside many of their compounds, so one that has been made can seem unstable, most of all where that element is among its competing phases.", "r²SCAN can give a metal moments that are too large, or that the real one lacks, and can choose the wrong order."], "values": {"mean_charges_e": {"Sc": 1.15, "Fe": -2.24, "In": -2.4}, "charges_of_unlike_sites_e": {"Sc1": 0.99, "Sc2": 1.18, "Sc3": 1.26, "Fe1": -2.02, "Fe2": -2.46, "In1": -2.64, "In2": -2.16}, "mean_basin_volumes_Å3": {"Sc": 15.3, "Fe": 28.2, "In": 40.9}}, "structure": {"cell": {"a": 8.944, "b": 8.924, "c": 9.482}, "sites": [["Sc", "8l", 0, 0.286, 0.239], ["Sc", "8m", 0.2046, 0, 0.1868], ["Sc", "8n", 0.2856, 0.3106, 0], ["Fe", "4g", 0, 0.1256, 0], ["Fe", "4i", 0, 0, 0.3847], ["In", "2b", 0, 0.5, 0.5], ["In", "2d", 0.5, 0, 0.5]], "relaxed_in": "r²SCAN", "starting_structure": "a calculated one from the Alexandria database"}, "ground_state": {"method": "r²SCAN", "program": "our DFT code", "energy_above_hull_meV_per_atom": 56, "magnetic_order": "ferromagnetic"}, "run_times": {"this_property": ["Our DFT code, r²SCAN single point with Bader charges (18 atoms, 256 k-points, spin-polarised): 3.7 min on 16 vCPUs (Intel Xeon)."]}}